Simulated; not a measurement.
{"formula": "BaSnS3", "space_group": "Pnma", "property": "point defect", "of": {"defect": "S vacancy", "site": ["S", "4c", 0.3387, 0.25, 0.5025]}, "method": {"name": "HSE06 supercell at one k-point, with the atoms held where r²SCAN+rVV10 left them after a search in PBEsol, and corrected for its size", "program": "VASP 6.6.1, with our DFT code for the band gap and the permittivities, and pydefect 0.10.1 for the correction", "known_error": "Seven anion vacancies' levels were 0.5 eV from measured ones on average."}, "notes": ["Charges from +2 to 0 were calculated, in a supercell of 80 atoms whose images lie 11.6 Å apart. There, at one mean-value k-point, away from Γ, VASP relaxed nine defect structures with PBEsol, and then, with r²SCAN+rVV10, the best at each charge that the defect held. A relaxation stops, often at its first step in the second functional, once it is predicted to gain under 4 meV more in the first or 8 meV in the second, and that gain is counted. One that runs out of steps may have up to 50 meV left. The size correction (after Kumagai and Oba) uses a static permittivity of 12 to 20 by axis. Of three sites it is on the one that is lowest at a charge of +2, by 0.11 and 0.48 eV in PBEsol. Its other charges were started only there, and on another site its levels may differ.", "VASP then ran HSE06 on four of the defect's structures and on the perfect cell, with the atoms held. Those are the states that were stable in r²SCAN or might become so, and the hybrid hasn't tested any other charge. The valence-band top is the perfect cell's highest level, moved by r²SCAN's step from its k-point to the true top, and the gap of 1.7 eV is HSE06's by our DFT code. These values leave out spin–orbit coupling, which hardly changes the ground state's gap.", "The remaining notes are on the crystal's structure and ground state.", "The gap in r²SCAN+rVV10 is typically 20 to 30% too narrow, by our tests."], "caution": "Some of these results are doubtful; see the notes after them.", "structure": {"cell": {"a": 8.533, "b": 3.933, "c": 14.56}, "sites": [["Ba", "4c", 0.0775, 0.25, 0.174], ["Sn", "4c", 0.3322, 0.25, 0.9427], ["S", "4c", 0.21, 0.25, 0.7903], ["S", "4c", 0.3387, 0.25, 0.5025], ["S", "4c", 0.4719, 0.25, 0.1011]], "relaxed_in": "r²SCAN+rVV10", "starting_structure": "a calculated one from the Materials Project"}, "values": {"host_band_gap_eV": 1.69, "stable_charges": null, "transition_levels": [{"charges": "+2/0", "above_valence_band_eV": null, "below_conduction_band_eV": null}]}, "ground_state": {"method": "r²SCAN+rVV10", "program": "our DFT code", "energy_above_hull_meV_per_atom": 0, "magnetic_order": "none"}, "notes_on_the_results": {"notes": ["As the Fermi level rises through the gap, the defect's charge seems to go from +2 to 0. (+2/0) isn't settled: at a charge of +1, the study in r²SCAN, with self-interaction taken out, traps its electron, and the hybrid binds it less than that study does, and by under 0.6 eV if at all, on a structure from that study. Whatever that state's energy, the charges +2 and 0 cross 1.31 eV above the valence-band top and 0.37 eV below the conduction-band bottom. The charge of 0 may not be stable at all, since the state at a charge of +1 may lie lower. No negative state was found to be stable in the gap.", "Counting from the valence-band top, the study from r²SCAN+rVV10's energies, in the same gap, has (+2/+1) at 1.14 eV; (+1/0) unsettled at 1.35 eV. That study's energy at a charge of +1 isn't plain r²SCAN's, whose self-interaction tends to spread a carrier. The trapped electron's energy is taken from its orbital, as calculated in the same structure without that carrier. Not all of that study's levels are settled.", "At a charge of +2, its 2 nearest Sn (at first 2.60 Å away) move about 0.4 Å outwards. At a charge of 0, its 2 nearest Sn (at first 2.60 Å away) move by up to 0.4 Å outwards and 0.2 Å inwards.", "With self-interaction taken out, the study in r²SCAN traps an electron 0.55 eV from the conduction-band bottom, at a charge of +1. Methods can differ by half an eV or more on such a carrier, even on one structure.", "No run was made at a negative charge, since the search stops where PBEsol shows no level of the defect's own for more electrons, so such a state isn't ruled out.", "These further numbers aren't settled. A state at a charge of +1 isn't counted, since a carrier is bound less than in r²SCAN with its self-interaction taken out. If it is counted, then by HSE06's own states, at +2, +1 and 0, the metastable (+2/+1) lies 0.28 eV below the conduction-band bottom."]}, "run_times": {"this_property": ["Our DFT code, r²SCAN single point, 2 runs (20 atoms): 16 s (20 k-points) and 21 s (84 k-points) on 4 vCPUs (AMD EPYC).", "Our DFT code, r²SCAN single point with band energies, 2 runs (20 atoms, 20 k-points): 7 s (bands at 25 k-points) and 12 s (bands at 46 k-points) on 16 vCPUs (AMD EPYC).", "Our DFT code, r²SCAN single point with band energies (20 atoms, 20 k-points, bands at 7 k-points): 9 s on 4 vCPUs (AMD EPYC).", "Our DFT code, HSE06 single point with band energies (20 atoms, 32 k-points, bands at 4 k-points): 2.7 min on 32 vCPUs (AMD EPYC).", "Our DFT code, r²SCAN single point with band energies (20 atoms, 42 k-points, bands at 4 k-points): 19 s on 4 vCPUs (AMD EPYC).", "Our DFT code, r²SCAN DFPT Γ-point phonons, permittivity and Born charges with their ground state (20 atoms, 48 k-points, further k-points of its own for the field's response): 87 s on 16 vCPUs (AMD EPYC).", "pydefect, finite-size charge corrections, 14 runs: 2 to 3 s each on 4 vCPUs, summing to 37 s.", "Its runs, timed or not, include those on the perfect crystal, and the semilocal search for the defect's structures."]}}